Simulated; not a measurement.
{"formula": "CsPb2NpCl8", "space_group": "P-1", "property": "relaxed structure and formation energy", "method": {"name": "r²SCAN+rVV10", "program": "dft", "known_error": "On compounds of Pa to Cm in our tests, with or without rVV10, it missed over 50 measured formation enthalpies by 0.07 to 0.08 eV per atom and 147 volumes by 2.2% on average."}, "notes": ["A learned potential took the relaxation's first steps, and DFT finished it. No distortion of lower symmetry was looked for, except any that an order of spins or orbitals brings, so the crystal may be unstable against one.", "The values with spin–orbit coupling rest on a further run, with no atom moved and the spins started along c. All the others leave it out. With Pa to Cm we haven't tested the coupling's effect on the formation energy against measurement, and it can differ much between functionals and between programs.", "The hull is built from a list of measured and predicted phases of these elements, in the same method. Most of those were relaxed by a learned potential and then loosely by DFT, which in a few left the potential's cell as it was.", "In our tests the cohesive energies of Th to Cm missed by up to 1 eV per atom.", "Without spin–orbit coupling, which lowers free atoms of Tl, Pb, Bi and Po, the cohesive energy is too high.", "A label such as Cl1 counts that element's sites, in the structure's order.", "The formation energy is relative to bcc Cs, fcc Pb, α-Np and Cl₂ molecules.", "Our list of phases has no other structure of this formula, so none was compared.", "A partly filled 5f shell has several states in r²SCAN, and a calculation can end in one that is up to 0.1 eV per atom above the lowest, with another gap and another ranking of the magnetic orders.", "The moments on neptunium are the spins alone, without the orbital moment, which opposes the spin and is usually as large or larger. The real moments on neptunium, and their order, may be quite different, or they may vanish.", "Neptunium has no stable isotope, so this crystal is radioactive.", "With spin–orbit coupling a gap in r²SCAN+rVV10 is usually too narrow, so it needn't be nearer the real one than the gap without.", "r²SCAN+rVV10 can choose the wrong magnetic order, or give one to a crystal that really has none."], "caution": "Some of these results are doubtful; see the notes after them.", "values": {"formation_energy_eV_per_atom": -1.878, "energy_above_hull_meV_per_atom": 107, "cohesive_energy_eV_per_atom": 3.74, "band_gap_eV": 1.64, "gap_is_direct": false, "least_direct_gap_eV": 1.65, "density_g_per_cm3": 4.6, "volume_Å3_per_atom": 32.14, "magnetic_order": "ferromagnetic", "kind_of_order_is_decided_in_this_method": false, "net_moment_μB_per_formula_unit": 4.0, "formation_energy_with_spin_orbit_eV_per_atom": -1.808, "band_gap_with_spin_orbit_eV": 0.94, "dimensions_of_bonding": 3, "is_polar": false, "nearest_neighbours_Å": {"Pb–Cl": 2.7, "Np–Cl": 2.72, "Cs–Cl": 3.34}, "neighbours": {"Cs": "8 Cl at 3.34 to 3.85 Å", "Pb": "6 Cl at 2.70 to 3.31 Å", "Np": "6 Cl (2 at 2.72, 2 at 2.73 and 2 at 2.79 Å) [NpCl₆ octahedron, angles 82 to 98°]", "Cl1 and Cl2": "1 Np at 2.72 to 2.73 Å, 1 Pb at 2.88 to 2.89 Å and 1 Cs at 3.34 to 3.38 Å", "Cl3": "1 Np at 2.79 Å and 2 Pb at 2.82 and 3.31 Å", "Cl4": "2 Pb at 2.70 and 3.04 Å (105° apart) and 2 Cs at 3.45 and 3.85 Å"}, "lowest_mixture_of_other_formulas": [{"formula": "CsPb2Cl5", "space_group": "I4/mcm", "share_of_atoms": 0.667, "formation_energy_eV_per_atom": -1.71, "structure_is_from": "the Materials Project"}, {"formula": "NpCl3", "space_group": "P6_3/m", "share_of_atoms": 0.333, "formation_energy_eV_per_atom": -2.533, "structure_is_from": "the Materials Project"}], "energy_above_that_mixture_meV_per_atom": 107}, "structure": {"cell": {"a": 6.627, "b": 6.388, "c": 9.288, "alpha": 83.07, "beta": 81.25, "gamma": 89.92}, "sites": [["Cs", "1a", 0, 0, 0], ["Pb", "2i", 0.5129, 0.5268, 0.2408], ["Np", "1b", 0, 0, 0.5], ["Cl", "2i", 0.2485, 0.8418, 0.693], ["Cl", "2i", 0.2848, 0.9067, 0.2725], ["Cl", "2i", 0.2406, 0.3602, 0.4926], ["Cl", "2i", 0.2386, 0.4525, 0.0646]], "relaxed_in": "r²SCAN+rVV10", "before_relaxation": {"source": "a calculated one from the Alexandria database", "space_group": "P-1", "cell": {"a": 6.784, "b": 6.887, "c": 9.294, "alpha": 87.25, "beta": 87.61, "gamma": 88.68}, "sites": [["Cs", "1a", 0, 0, 0], ["Pb", "2i", 0.4966, 0.4982, 0.2485], ["Np", "1b", 0, 0, 0.5], ["Cl", "2i", 0.2441, 0.8424, 0.7033], ["Cl", "2i", 0.2447, 0.8416, 0.2939], ["Cl", "2i", 0.2472, 0.318, 0.4847], ["Cl", "2i", 0.2719, 0.3987, 0.0252]]}}, "notes_on_the_results": {"notes": ["The lowest orders that were compared lie within 1 meV per magnetic atom of each other, so in this method the crystal would order only below about 10 K, if at all, unless other pairs of spins couple more strongly.", "The crystal's relaxation moved far from the starting structure.", "Through its 6 Cl, Pb shares edges with 2 Pb, and corners with 4 Np. Through its 6 Cl, Np shares corners with 8 Pb. That count leaves out Cs.", "The magnetic order is undecided, since the lowest states are too close to rank with confidence.", "The band gap is indirect, from a point near k = (0.23, −0.21, 0.29) to the zone-boundary point k = (0.5, 0, 0). Both edges of the gap belong to the majority spin. The least direct gap within one spin lies at the zone-boundary point k = (0.5, 0, 0). r²SCAN puts the filled 5f levels of neptunium too high and the empty ones too low, so the real gap may be much wider than r²SCAN's, as it was by 1.5 to 2 eV in our tests of three dioxides. Here k is in the reciprocal axes of the conventional cell."]}, "run_times": {"relaxation_and_ground_state": ["The learned potential PET-OMat, first guess at the structure, which DFT may not use (12 atoms): 8 s on 4 vCPUs (Intel Xeon).", "r²SCAN+rVV10 single point, 19 runs (spin-polarised): from 24 s (24 atoms, 16 k-points, light settings) to 6.4 min (24 atoms, 32 k-points, light settings) on 16 vCPUs, summing to 43 min.", "r²SCAN+rVV10 relaxation, with its SCF unconverged (12 atoms, 24 k-points, spin-polarised): 65 s on 16 vCPUs (AMD EPYC).", "r²SCAN+rVV10 relaxation, 2 runs (12 atoms, spin-polarised): 71 s (32 k-points, 2 steps) and 8.4 min (24 k-points, 20 steps) on 16 vCPUs (AMD EPYC).", "r²SCAN+rVV10 single point with band energies, 3 runs (12 atoms, spin-polarised): from 2.0 min (18 k-points, bands at 18 k-points) to 3.1 min (120 k-points, bands at 38 k-points) on 16 vCPUs (Intel Xeon), summing to 7.7 min.", "r²SCAN+rVV10+SOC single point with band energies, 2 runs (12 atoms, 18 k-points): 4.5 min (bands at 18 k-points) and 26 min (with a search for the band edges over many further k-points) on 16 vCPUs.", "Together these used 25 vCPU-hours."]}}